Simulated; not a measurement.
{"formula": "GaAl3", "space_group": "I4/mmm", "property": "optical response and colour of a metal", "method": {"name": "r²SCAN", "program": "dft", "known_error": "In our tests on 21 metals, its reflectance near 633 nm missed the measured one by 4 percentage points in the median, but by 19 to 28 in copper, TiN and AuAl₂, and in an earlier test by 38 in VN."}, "notes": ["The spectrum is that of independent particles, without local fields or spin–orbit coupling. The free electrons' damping isn't calculated, but taken as 0.1 eV. The transitions between bands are smeared by 0.1 eV, and their lifetimes, which would smooth peaks and dips, are left out.", "A reflectance is a flat surface's at normal incidence, and the colour is that of its mirror reflection in daylight. They and ε are means over polarisations. The film is free-standing and has that mean ε, and the sunlight is AM1.5G. The sphere is far smaller than the wavelength, and a value for a range is a mean over photon energy.", "The lowest plasmon is taken as the first energy at which ε₁ rises through zero with an ε₂ under 2, or under 5 if that zero is sharp. The strongest peak of energy loss can lie far higher. Over 8 eV ε₁ often grazes zero, so the plasmon can be many eV wide, and another zero could have counted. Its energy hasn't been tested against measurement."], "structure": {"cell": {"a": 3.999, "c": 8.079}, "sites": [["Ga", "2a", 0, 0, 0], ["Al", "2b", 0, 0, 0.5], ["Al", "4d", 0, 0.5, 0.25]], "relaxed_in": "r²SCAN", "starting_structure": "a calculated one from the Alexandria database"}, "values": {"unscreened_plasma_energy_of_free_electrons_eV": 12.17, "least_unscreened_plasma_energy_over_polarisations_eV": 11.96, "polarisation_of_plasmon_and_onset": "none, as they are those of the mean ε", "lowest_plasmon_eV": 15.23, "interband_onset_eV": null, "reflectance_percent": {"450 nm": 92, "550 nm": 91, "633 nm": 90, "650 nm": 89}, "permittivity_at_633_nm": {"ε1": -63, "ε2": 33}, "interband_ε2": {"0.5 eV": 179, "0.75 eV": 77, "1 eV": 36, "1.25 eV": 20, "1.5 eV": 30, "2 eV": 28, "3 eV": 6.1, "5 eV": 1.2}, "plasmonic_quality_−ε1/ε2_at_633_nm": 1.9, "colour_CIELAB": {"L*": 96, "a*": 0, "b*": -1, "C*": 1}, "sunlight_absorbed_by_an_opaque_piece_percent": 9, "daylight_through_a_10_nm_film_percent": 6, "width_of_hyperbolic_range_eV": 0.0, "absorption_of_a_small_sphere_in_water_um2_per_um3": {"400 to 700 nm": 2.2, "700 to 1350 nm": 0.94}, "mean_interband_ε2_from_800_to_2500_nm": 54}, "ground_state": {"method": "r²SCAN", "program": "dft", "energy_above_hull_meV_per_atom": 54, "magnetic_order": "none"}, "notes_on_the_results": {"notes": ["The free electrons' plasma energy is 12.17 eV (12.3 across c and 12.0 along c). With the transitions between bands, the lowest plasmon lies at 15.23 eV, where the mean ε₁ rises through zero and ε₂, with the free electrons' part, is 0.04.", "Up to 8 eV, the mean ε₂ of the transitions between bands has a local peak of 59 at 1.7 eV. It is already over 1 at 0.3 eV, the lowest energy that is looked at, so no onset is given. A clear window, in which it stays under 1 just above the plasmon, is looked for only where the plasmon lies under 5 eV.", "Between 0.5 and 5 eV, a small sphere of it in water absorbs with its most prominent peak at 1.56 eV, where its cross-section for each volume is 2.2 μm² per μm³ and ε is −41 + 39i for the polarisation that absorbs most. By 5 eV that cross-section has risen further, to 18. The sphere's plasmon needs ε₁ near −3.5 and a small ε₂."]}, "run_times": {"this_property": ["r²SCAN single point with independent-particle optics (4 atoms, 972 k-points, 486-point k-mesh for the optics, 34 bands, k·p interpolation between the k-points): 84 s on 4 vCPUs (Intel Xeon)."]}}